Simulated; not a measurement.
{"formula": "ZnScInTe3", "space_group": "P2_1/m", "property": "Bader charges", "method": {"name": "r²SCAN+rVV10, with Bader's analysis of the density", "program": "our DFT code", "known_error": "In our tests on over 100 crystals, our DFT code's and VASP's mean charges of an element differed by 0.01 e in the median, and by about 0.3 e at most, in perchlorates, where our DFT code's match a calculation with all the electrons."}, "notes": ["Sites are numbered by element in the order of the structure's list, and are given only where an element's atoms differ by 0.05 e or more.", "A Bader charge is not an oxidation state: in a salt it's usually smaller, and in an alloy it also counts how the atoms share the space.", "Our own script averages the atoms' charges, and gives any maximum of the density on a bond between two like atoms of a non-metal or metalloid to those atoms.", "The values leave out spin–orbit coupling.", "The remaining notes are on the crystal's structure and ground state.", "Without spin–orbit coupling, a narrow gap in r²SCAN+rVV10 of a compound of Sb, Te, Hg or Tl can be too wide as well as too narrow."], "caution": "The crystal's structure or ground state is in some doubt; see the notes after the results.", "structure": {"cell": {"a": 8.417, "b": 4.192, "c": 10.802, "beta": 109.19}, "sites": [["Zn", "2e", 0.078, 0.25, 0.1101], ["Sc", "2e", 0.6871, 0.25, 0.645], ["In", "2e", 0.2646, 0.25, 0.7858], ["Te", "2e", 0.0665, 0.25, 0.349], ["Te", "2e", 0.5605, 0.25, 0.3622], ["Te", "2e", 0.7551, 0.25, 0.9402]], "relaxed_in": "r²SCAN+rVV10", "starting_structure": "a calculated one from the Open Quantum Materials Database"}, "values": {"mean_charges_e": {"Zn": 0.52, "Sc": 1.68, "In": 0.58, "Te": -0.93}, "charges_of_unlike_sites_e": {"Te1": -0.92, "Te2": -1.09, "Te3": -0.77}, "mean_basin_volumes_Å3": {"Zn": 15.4, "Sc": 11.9, "In": 30.7, "Te": 40.6}}, "ground_state": {"method": "r²SCAN+rVV10", "program": "our DFT code", "energy_above_hull_meV_per_atom": 67, "magnetic_order": "none"}, "notes_on_the_results": {"notes": ["The remaining notes are on the crystal's structure and ground state.", "Started from a learned potential's guess instead, DFT relaxes the crystal into another form, with space group P2_1/m and 30.07 Å³ per atom, which is 10 meV per atom lower, and which the energy above the hull doesn't count."]}, "run_times": {"this_property": ["Our DFT code, r²SCAN+rVV10 single point with Bader charges (12 atoms, 120 k-points): 20 s on 16 vCPUs (Intel Xeon)."]}}